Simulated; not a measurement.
{"material": "amorphous Ta₂O₅", "defect": "Se in place of O", "method": "These results are calculated by density functional theory, in the hybrid HSE06 unless a key names another functional. The film is modelled by 6 periodic cells, with no surface, which were chosen from 8 for a low energy and a wide gap. First the learned potential PET-MAD-S 1.6 quenched them from the melt at about 70 K/ps, with springs to keep hot anions from pairing. r²SCAN then aged each by keeping whichever of over 100 local disturbances lowered it, and r²SCAN+rVV10 relaxed it to zero stress. Plain r²SCAN then relaxed its atoms once more. Each site is a random O atom of a cell. The film only relaxes about the defect, and isn't melted or annealed with it, so an impurity that was there during growth may be bonded otherwise. Our plane-wave PAW DFT code relaxed each charge at fixed volume and spin, first in r²SCAN (500 eV) from distorted starts and from the neighbouring charges' structures, and then in HSE06 (450 eV) from the best of those, at Γ. Spin–orbit coupling and zero-point motion are left out. Charged cells have Kumagai and Oba's correction, and vertical levels that of Gake et al., both in our own code, with the film's dielectric constants from perturbation theory in r²SCAN, at Γ in one to three of its cells.", "known_error": "In our tests, mostly on vacancies, H and main-group guests in oxides and nitrides, a site's thermodynamic level in HSE06 moved by 0.05 eV in VASP at the same structures (root mean square), by 0.2 in a cell four times as large, and by 0.2 with 60% more starts, which moved a mean of six sites by 0.1. Most hardly moved, and a few by 1 eV or more. Those starts moved HSE06's vertical levels by 0.4 eV, and formation energies in both HSE06 and r²SCAN by 0.2, apart from two sites in Si₃N₄. Where we compared them, HSE06's gaps of such cells lay from about 1.5 eV under measured ones (SiO₂ and AlN) to about 1 over (Nb₂O₅), so whether a level near an edge is in a real film's gap isn't settled.", "check_against_measurements": "In HSE06, eleven vertical levels in amorphous oxides were 0.9 eV from measured absorption, photoemission and detrapping energies (root mean square), which misses our bar of 0.6, though an absorption also has the attraction that these leave out. The error in a change was 1.2 eV, against 2.1 for predicting none. HSE06's thermodynamic levels in two silicate glasses failed against redox potentials in melts: under 80% of pairs were in order, and changes were worse than predicting none. A melt compensates each charge and these cells don't, and the errors follow the defect's charge, by about 1 eV for each unit.", "definitions": "A level is the Fermi level at which two relaxed charges are equal in energy, whatever barrier lies between them. A vertical level keeps the atoms of its first charge, and has no attraction between electron and hole. Each method's edges are its own highest filled and lowest empty levels of the same cell with nothing added. They can be tail states, and they and the film's own traps can lie on the miscoordinated atoms that a fast quench leaves. U is the level at which a charge gains an electron less that at which it loses one. It is given only at sites where every carrier is on or beside the defect, so its mean needn't be the difference of the mean levels. A carrier counts as spread if under about half of it lies in a sphere of 15 atoms' volume. So small a cell can't hold a shallow, hydrogen-like state. A state with no unpaired electron is spin-restricted. Each method has its own state of each charge, which is the lowest that it found, except that one with a spread carrier has to be 0.7 eV lower to count, and one with a carrier trapped elsewhere 0.5 eV. Charges that weren't tried can be lower, as the film itself can trap further carriers. A bond is any contact within 0.45 Å of the covalent radii's sum that no third atom bridges at over 80°. Formation energies have the Fermi level at the method's own valence edge, and exchange atoms with trigonal Se and O₂ molecules. They leave out what the glass itself gained, where undoing the defect shows a gain. An atom's spin or share is that in its Voronoi cell.", "charges_tried": ["+2", "+1", "0", "−1"], "site": "2 of 6", "place_angstrom": [7.53, 6.54, 10.31], "bonds_of_the_O_that_was_there_in_r2scan": "Ta at 1.87, Ta at 1.91 Å", "the_host_cells_atoms_by_number_of_bonds_in_r2scan": {"O": {"2": 39, "3": 36}, "Ta": {"5": 3, "6": 19, "7": 7, "8": 1}}, "structure_before_relaxing_made_from_the_r2scan_host": {"lattice_angstrom": [[10.972, 0.326, 0.178], [0.326, 10.692, 0.306], [0.178, 0.302, 11.403]], "positions_angstrom": {"O1": [9.12, 1.11, 5.41], "O2": [6.64, 9.66, 9.04], "O3": [6.94, 6.23, 7.43], "O4": [2.41, 11.3, 6.2], "O5": [-0.69, 6.85, 5.86], "O6": [0.71, 10.57, 8.87], "O7": [4.7, 2.61, 10.35], "O8": [5.0, 7.22, 8.99], "O9": [5.05, 10.96, 4.93], "O10": [4.13, 5.21, 5.41], "O11": [1.78, 2.2, 9.85], "O12": [7.24, 2.14, 0.61], "O13": [6.12, 8.64, 3.87], "O14": [2.3, 6.56, 7.61], "O15": [3.1, 6.68, 10.69], "O16": [1.21, -0.17, 0.06], "O17": [9.2, 5.9, 4.28], "O18": [11.85, 8.94, 10.78], "O19": [10.72, 2.73, 11.84], "O20": [6.11, 3.66, 3.48], "O21": [3.36, 7.73, 4.37], "O22": [10.75, 1.38, 3.61], "O23": [0.74, 7.41, 3.54], "O24": [1.09, 4.45, 0.43], "O25": [10.9, 8.22, 8.24], "O26": [6.83, 5.93, 4.72], "O27": [7.34, 10.65, 6.46], "O28": [9.76, 2.86, 9.66], "O29": [2.49, 4.42, 9.53], "O30": [5.36, 8.13, 11.57], "O31": [5.08, 6.54, 2.51], "O32": [4.83, 9.87, 7.11], "O33": [9.37, 0.71, 1.64], "O34": [8.5, 4.32, 6.14], "O35": [7.92, 8.31, 6.05], "O36": [9.06, 9.84, 4.25], "O37": [0.17, 4.16, 8.31], "O38": [1.68, 2.04, 1.8], "O39": [10.62, 2.53, 6.91], "O40": [9.73, 5.13, 11.0], "O41": [7.64, 4.14, 8.94], "O42": [5.32, 7.67, 6.09], "O43": [-1.21, 10.54, 10.7], "O44": [2.3, 7.06, 1.43], "O45": [9.37, 5.84, 7.84], "O46": [1.03, 5.11, 5.94], "O47": [9.27, 8.24, 10.52], "O48": [0.05, 4.51, 2.79], "O49": [8.17, 2.11, 7.61], "O50": [3.13, 0.96, 8.37], "O51": [4.05, 9.06, 2.14], "O52": [1.52, 9.93, 2.88], "O53": [2.13, 5.14, 3.78], "O54": [3.35, 3.11, 3.4], "O55": [2.87, 3.1, 7.06], "O56": [10.34, 6.9, 1.13], "O57": [4.72, 1.64, 1.7], "O58": [1.23, 2.74, 4.7], "O59": [5.44, 5.37, 10.97], "O60": [3.26, 9.29, 9.56], "O61": [6.61, 10.23, 1.36], "O62": [3.38, 4.55, 1.39], "O63": [5.05, 10.72, 10.9], "O64": [4.38, 2.5, 5.35], "O65": [4.72, 4.62, 8.47], "O66": [7.19, 1.25, 9.94], "O67": [7.52, 7.62, 1.45], "O68": [7.94, 5.13, 1.75], "O69": [11.21, 10.17, 6.13], "O70": [0.66, 6.06, 9.71], "O71": [6.82, 1.14, 3.43], "O72": [8.72, 3.01, 3.49], "O73": [9.09, 10.19, 8.16], "O74": [5.35, 1.66, 7.69], "Ta75": [2.46, 8.34, 2.86], "Ta76": [4.45, 6.31, 12.17], "Ta77": [7.82, 4.61, 3.48], "Ta78": [5.12, 9.08, 9.89], "Ta79": [0.24, 5.82, 4.24], "Ta80": [0.33, 6.09, 7.58], "Ta81": [2.77, 3.79, 5.21], "Ta82": [5.98, 8.61, 1.94], "Ta83": [0.95, 6.64, -0.04], "Ta84": [8.39, 6.34, 6.15], "Ta85": [1.78, 3.88, 2.24], "Ta86": [0.42, 0.71, 1.55], "Ta87": [5.6, 1.16, 0.05], "Ta88": [11.29, 4.23, 10.46], "Ta89": [8.83, 1.56, -0.27], "Ta90": [9.37, 9.85, 6.15], "Ta91": [8.78, 6.74, 11.74], "Ta92": [8.68, 1.03, 3.46], "Ta93": [0.26, 1.14, 5.36], "Ta94": [10.26, 9.46, 9.58], "Ta95": [5.11, 2.06, 3.51], "Ta96": [3.45, 2.87, 8.94], "Ta97": [7.32, 11.47, 8.37], "Ta98": [3.45, 6.04, 8.92], "Ta99": [6.5, 5.53, 9.11], "Ta100": [6.09, 9.38, 5.7], "Ta101": [3.84, 0.93, 6.44], "Ta102": [4.97, 6.63, 4.59], "Ta103": [2.15, 10.82, 9.91], "Ta104": [9.28, 3.69, 7.79], "Se105": [7.53, 6.54, 10.31]}}, "gap_in_hse06_ev": 4.84, "gap_in_r2scan_ev": 3.73, "levels": [{"charges": "+2/+1", "above_valence_edge_in_hse06_ev": 2.95, "below_conduction_edge_in_hse06_ev": 1.9, "above_valence_edge_in_r2scan_ev": 2.04}, {"charges": "+1/0", "above_valence_edge_in_hse06_ev": 2.1, "below_conduction_edge_in_hse06_ev": 2.74, "above_valence_edge_in_r2scan_ev": 1.39}, {"charges": "0/−1", "above_valence_edge_in_hse06_ev": 4.45, "below_conduction_edge_in_hse06_ev": 0.39, "above_valence_edge_in_r2scan_ev": 3.61, "notes_on_hse06": ["Here a carrier lies mainly on the film's atoms beyond the defect's first neighbours at charge −1, in a trap that the film has anyway or that the defect made."]}, {"charges": "+2/0", "above_valence_edge_in_hse06_ev": 2.52, "below_conduction_edge_in_hse06_ev": 2.32, "above_valence_edge_in_r2scan_ev": 1.72}], "vertical_levels": [{"from_charge": "+1", "to_charge": "+2", "above_valence_edge_in_hse06_ev": 0.2, "below_conduction_edge_in_hse06_ev": 4.64}, {"from_charge": "+1", "to_charge": "0", "above_valence_edge_in_hse06_ev": 3.12, "below_conduction_edge_in_hse06_ev": 1.72}, {"from_charge": "0", "to_charge": "+1", "above_valence_edge_in_hse06_ev": 1.08, "below_conduction_edge_in_hse06_ev": 3.76}], "u_by_charge_in_hse06_ev": {"+1": -0.84}, "states_in_hse06": [{"charge": "+2", "unpaired_electrons": 0, "carriers": "on or beside the defect", "lowest_of_the_charges_tried_at_fermi_levels": "below 2.52 eV", "formation_energy_in_r2scan_ev": 1.02, "correction_included_in_hse06_ev": 0.64, "bonds_of_the_added_Se": "O at 1.76, Ta at 2.59, Ta at 2.60, Ta at 3.13 Å", "new_bonds_between_anions": ["O47–Se105 at 1.76 Å"], "other_minima": [{"uncorrected_energy_over_this_in_hse06_ev": 0.3, "unpaired_electrons": 0}], "unpaired_electrons_tried_in_either_method": [0, 2], "starts": {"HSE06": 2, "r²SCAN": 15}, "largest_force_ev_per_angstrom": 0.029, "relaxed_positions_of_atoms_that_moved_over_0.15_angstrom": {"O1": [9.32, 0.82, 5.53], "O4": [2.46, 11.45, 6.24], "O5": [-0.7, 7.09, 5.78], "O17": [9.32, 5.79, 4.42], "O18": [11.71, 8.84, 10.76], "O20": [6.21, 3.44, 3.72], "O25": [10.86, 8.38, 8.04], "O27": [7.13, 10.78, 6.51], "O30": [5.23, 8.22, 11.65], "O34": [8.28, 4.28, 6.07], "O36": [9.36, 9.6, 4.4], "O39": [10.58, 2.67, 6.82], "O40": [9.72, 5.11, 11.18], "O45": [9.38, 5.82, 7.59], "O47": [9.09, 8.1, 9.98], "O59": [5.75, 5.65, 10.99], "O67": [7.55, 7.45, 1.71], "O68": [8.14, 4.83, 2.25], "O69": [11.62, 10.15, 6.11], "O71": [6.9, 0.88, 3.47], "O72": [8.78, 2.69, 3.86], "Ta77": [7.89, 4.24, 4.09], "Ta81": [2.91, 3.7, 5.17], "Ta84": [8.35, 6.51, 6.05], "Ta90": [9.91, 9.54, 6.29], "Ta91": [8.92, 6.36, 12.44], "Ta92": [8.77, 0.72, 3.6], "Ta95": [5.19, 1.85, 3.53], "Ta99": [6.41, 5.49, 8.96], "Se105": [7.59, 7.28, 10.4]}}, {"charge": "+1", "unpaired_electrons": 1, "carriers": "on or beside the defect", "formation_energy_in_r2scan_ev": 3.07, "correction_included_in_hse06_ev": 0.28, "bonds_of_the_added_Se": "Ta at 2.60, Ta at 2.63 Å", "atoms_with_most_spin": [{"atom": "Se105", "spin": 0.76}], "unpaired_electrons_tried_in_either_method": [1], "starts": {"HSE06": 1, "r²SCAN": 14}, "largest_force_ev_per_angstrom": 0.028, "relaxed_positions_of_atoms_that_moved_over_0.15_angstrom": {"O2": [6.51, 9.75, 8.96], "O3": [6.83, 6.12, 7.31], "O8": [4.82, 7.17, 9.0], "O14": [2.27, 6.56, 7.42], "O18": [12.1, 9.24, 10.75], "O23": [0.83, 7.48, 3.68], "O25": [10.73, 8.27, 8.2], "O37": [0.08, 4.29, 8.42], "O40": [9.87, 5.26, 11.03], "O43": [-1.34, 10.43, 10.75], "O44": [2.1, 7.29, 1.4], "O47": [10.12, 7.99, 10.81], "O52": [1.63, 10.04, 2.92], "O56": [10.52, 6.87, 1.51], "O59": [5.71, 5.43, 11.0], "O65": [4.49, 4.67, 8.53], "O68": [8.1, 5.05, 1.91], "O70": [1.08, 6.34, 9.52], "O72": [8.74, 2.91, 3.64], "Ta76": [4.6, 6.32, 12.11], "Ta77": [7.87, 4.5, 3.66], "Ta83": [0.87, 6.84, -0.08], "Ta91": [9.06, 6.68, 12.14], "Ta98": [3.15, 6.1, 8.97], "Ta99": [6.27, 5.48, 8.93], "Se105": [7.8, 7.33, 9.92]}}, {"charge": "0", "unpaired_electrons": 0, "lowest_of_the_charges_tried_at_fermi_levels": "above 2.52 eV and below 4.45 eV", "formation_energy_in_r2scan_ev": 4.45, "bonds_of_the_added_Se": "Ta at 2.56, Ta at 2.63, Ta at 2.85 Å", "unpaired_electrons_tried_in_either_method": [0], "starts": {"HSE06": 1, "r²SCAN": 9}, "largest_force_ev_per_angstrom": 0.041, "relaxed_positions_of_atoms_that_moved_over_0.15_angstrom": {"O2": [6.46, 9.82, 8.83], "O3": [6.83, 6.09, 7.3], "O8": [4.79, 7.14, 8.98], "O14": [2.29, 6.51, 7.44], "O18": [12.14, 9.2, 10.71], "O29": [2.39, 4.3, 9.59], "O32": [4.73, 9.86, 6.98], "O40": [9.87, 5.26, 10.99], "O41": [7.62, 4.27, 9.01], "O44": [2.13, 7.28, 1.4], "O47": [10.15, 8.01, 10.8], "O49": [8.09, 2.24, 7.6], "O56": [10.49, 6.83, 1.46], "O59": [5.71, 5.45, 11.04], "O60": [3.41, 9.26, 9.56], "O65": [4.54, 4.64, 8.58], "O70": [1.08, 6.27, 9.54], "Ta78": [5.25, 8.96, 9.89], "Ta83": [0.88, 6.83, -0.09], "Ta91": [9.01, 6.75, 12.01], "Ta98": [3.16, 6.04, 8.99], "Ta99": [6.32, 5.54, 8.97], "Se105": [7.69, 7.5, 9.87]}}, {"charge": "−1", "unpaired_electrons": 1, "carriers": "some trapped elsewhere in the film", "lowest_of_the_charges_tried_at_fermi_levels": "above 4.45 eV", "formation_energy_in_r2scan_ev": 8.06, "correction_included_in_hse06_ev": -0.14, "bonds_of_the_added_Se": "Ta at 2.57, Ta at 2.63, Ta at 2.84 Å", "atoms_with_most_spin": [{"atom": "Ta80", "spin": 0.38, "from_the_added_atom_angstrom": 4.4, "bonds": "O at 1.99, O at 2.04, O at 2.06, O at 2.07, O at 2.09, O at 2.10, O at 2.16 Å"}, {"atom": "Ta98", "spin": 0.23, "from_the_added_atom_angstrom": 4.9, "bonds": "O at 1.84, O at 1.98, O at 2.04, O at 2.04, O at 2.05, O at 2.13 Å"}], "other_minima": [{"uncorrected_energy_over_this_in_hse06_ev": 0.09, "unpaired_electrons": 1}], "unpaired_electrons_tried_in_either_method": [1], "starts": {"HSE06": 3, "r²SCAN": 10}, "largest_force_ev_per_angstrom": 0.031, "relaxed_positions_of_atoms_that_moved_over_0.15_angstrom": {"O2": [6.46, 9.81, 8.83], "O3": [6.83, 6.11, 7.28], "O8": [4.79, 7.17, 8.95], "O14": [2.26, 6.92, 7.47], "O18": [12.13, 9.2, 10.73], "O29": [2.35, 4.29, 9.61], "O32": [4.73, 9.86, 6.98], "O37": [0.08, 4.21, 8.42], "O40": [9.85, 5.24, 11.02], "O41": [7.58, 4.3, 8.99], "O43": [-1.3, 10.42, 10.74], "O44": [2.16, 7.26, 1.39], "O47": [10.14, 8.0, 10.81], "O49": [8.06, 2.25, 7.6], "O56": [10.5, 6.83, 1.46], "O59": [5.67, 5.47, 11.02], "O65": [4.48, 4.67, 8.54], "O70": [1.04, 6.26, 9.54], "Ta78": [5.24, 8.94, 9.87], "Ta83": [0.88, 6.82, -0.09], "Ta91": [9.02, 6.72, 12.0], "Ta98": [3.06, 6.09, 8.9], "Ta99": [6.27, 5.57, 8.93], "Se105": [7.69, 7.49, 9.88]}}]}